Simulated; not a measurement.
{"property": "capture of carriers at a defect's level", "host": "β-Ga₂O₃", "formula": "Ga2O3", "space_group": "C2/m", "defect": "S on a site of O next to Zn on a site of Ga", "symbol": "S_O–Zn_Ga", "level": "(+2/+1)", "lies_on": "site 1 of Ga's 2 kinds (4 O at a mean 1.84 Å in the crystal) and site 1 of O's 3 kinds (3 Ga at a mean 1.91 Å in the crystal)", "series": ["Capture at the levels of S_O–Zn_Ga in β-Ga₂O₃", "Capture at the (+2/+1) level of S_O in β-Ga₂O₃, alone and with a neighbouring defect", "Capture at the (+2/+1) level of Zn_Ga in β-Ga₂O₃, alone and with a neighbouring defect"], "method": "Every value is calculated by DFT, and not measured, in our plane-wave PAW DFT code. Each is under its method's name: the screened hybrid HSE06; DD-r²SCAN, which is r²SCAN with a share of 1/ε∞ = 0.265 of unscreened exact exchange; the middle-range hybrid HISS; or plain r²SCAN, whose gap is too narrow. The cell has 170 sites, on r²SCAN's lattice, with one mean-value k-point and smooth cutoffs centred on 510 eV (HSE06 and HISS) and 540 eV (DD-r²SCAN and r²SCAN). Each charge's start came from a search of many sites, shapes and spins in r²SCAN and HSE06, on an earlier build. HSE06 relaxed those starts. To find two states that a downhill path joins, one charge's structure is then given the other charge and relaxed. Each method relaxed both states at those spins, and followed each along the line through the minima, with closed shells kept unpolarised. Lower electronic states were searched for at both minima's structures, and not at the other points. The points take a looser SCF tolerance than the default, which moved a test's energy by under 0.2 meV. Where the carrier leaves its orbital on the defect, the difference of the two curves is extended as a straight line. Levels have Kumagai and Oba's correction (Phys. Rev. B 89, 195205), and count from that method's own band edges. The ions beyond the cell are added, as a second vibration that a point charge displaces, to the relaxation energies, Huang–Rhys factors, light, barriers and cross-sections. Cross-sections follow Alkauskas, Yan and Van de Walle (Phys. Rev. B 90, 075202), on each method's anharmonic curves. All take HSE06's electron–phonon coupling with the bands within 26 meV of the edge, uncorrected for the cell's charge, and a point charge's Sommerfeld factor at HSE06's harmonic mean mass. That analysis is by our own code. There is no spin–orbit coupling, dispersion term, vibrational entropy or narrowing of the gap by vibrations.", "lab_check": {"result": "This kind missed most of the marks that were set before it was compared with measurements. Only its levels passed. The figures are HSE06's, mostly for Si, Ge and GaN, and no gate oxide or silicon nitride was checked.", "levels": "Passed in HSE06 and DD-r²SCAN, and missed in the other two. 55 of 57 were found, and missed by 0.13 eV on average (10% of the gap), and by up to 0.67. DD-r²SCAN's missed by 0.13, HISS's by 0.18 and r²SCAN's by 0.28. Differences within a host missed by 0.14 eV, which is 90% of their mean size, though those over 0.2 eV had the right sign in 93% of pairs. The only three in oxides (Ga₂O₃ and ZnO) were all about 0.4 eV too shallow (34 to 71% of their depth). HSE06's gaps of GaN and AlN are 8% too narrow, and the other hybrids' 5 to 16% too wide. Oxides' gaps may be further off.", "relaxation_energies": "Missed. 20 were too large by 0.17 eV on average (53% of the measured mean), as an offset and not a factor, and the other hybrids' were larger still. In GaN about 0.07 eV of that comes from how the measured ones are defined. Changes within a host were good to 28%, and those over 0.1 eV had the right sign in 96% of pairs. Ten phonon energies were 37% too low, largely as they leave out the ions beyond the cell.", "light": "Missed. All 16 energies were too low, by 0.45 eV on average (17%; DD-r²SCAN's missed by 12% and HISS's by 11%) and by up to 1.3 in ZnO, though changes over 0.2 eV within a host all had the right sign. Ten widths in GaN were within 11% on average, but their order was unreliable.", "cross_sections": "Missed badly. 30 of 44 got a value. The 16 that release under three times their relaxation energy were off by a median factor of 10, and by up to 10⁵. The other 14 were off by a median factor of about 6,000, and by up to 10¹⁰ or more, nearly all too low, as were all 7 at attractive centres.", "barriers": "Missed. The cross-sections' own had a value for only 11, which missed by 0.02 eV on average, or as much as their size. Of the 16 classical barriers on the curves, 8 were under 0.1 eV, and the rest were 0.12 to 2.3 eV. So a high barrier or a small cross-section here doesn't show that the real capture is slow."}, "known_error": "A random sample, of 69 levels of 25 defects, was repeated in HSE06 in a cell about twice as large, at one k-point. In gaps over 2 eV the levels moved by 0.3% of the gap on average, the relaxation energies by 1.5% of their mean and the barriers by 5% of theirs. In narrower gaps those were 1.3%, 7% and 27%, the last mostly in a few cases. Cross-sections typically moved under twofold, but at worst by over 10⁵ (in Ge). By the later, fuller set of those repeats, about one in nine distances between the minima, and one in seven Huang–Rhys factors, moved by 10% or more. Searching 26 crossings in all coordinates changed their barriers by about 20% of their mean, and lowered 5 by over 0.1 eV. In a small cell, VASP's HSE06 repeated 172 sums of the two relaxation energies to 0.3% of their mean in the wider gaps, and to 0.5% in the narrower. In one more it ended in another electronic state, and was 55% higher. A barrier that rests on an extended curve is rough. Searching 61 defects again, with three times the random moves, found a lower state at 7 of their 183 stable charges (4%).", "definitions": "Q is the mass-weighted distance along the straight line from the higher charge's minimum (x = 0) to the lower's (x = 1). A charge's relaxation energy is its energy at the other's structure above its own minimum. Its phonon energy is from the cell's curvature along Q about that minimum, and its Huang–Rhys factor counts the phonons in its relaxation. A barrier on the curves is the least classical energy at which the two states meet, with the carrier at its band's edge. Tunnelling or a crossing off the line can make a real activation energy far lower, and a repulsive centre's field adds to it. Marcus's is (released − λ)²/4λ, for the mean relaxation energy λ, where the two are within twofold. A capture is inverted if it releases more than the final charge's relaxation energy. Light's energies are vertical ones, between the level and that band's edge. They're given where they lie in the gap and both charges keep the carrier on the defect, and don't show that it glows. A width is at half height, for a Gaussian. It takes one vibration along the line for all those in the cell, and so is narrower than they would give wherever soft and stiff ones both take part. A cross-section is for direct capture by many phonons alone, into one final structure, and is the coefficient over √(3kT/m), with the density-of-states mass. It leaves out capture through excited or hydrogen-like states, other vibrations, Auger capture and light, so a real one can be far larger. The carrier is taken to be in its band, though many oxides trap holes by themselves. A host's atom between the sites, with an empty site beside it, has sometimes just swung aside by about 1 Å, with its bonds whole. A small v is a vacancy.", "notes_with_values_in_HSE06_unless_they_name_another_method": ["In this host HSE06 traps a hole with no defect, about 0.24 eV from its band's edge. So a defect binds one only by as much as its level is deeper than that.", "Some of these results are doubtful; see the notes after them."], "band_gap_eV": {"HSE06": 4.21, "DD-r²SCAN": 5.54, "HISS": 5.39, "r²SCAN": 3.02}, "level_above_valence_band_eV": {"HSE06": 1.11, "DD-r²SCAN": 1.8, "HISS": 1.68, "r²SCAN": 0.37}, "distance_between_the_minima_u½Å": {"HSE06": 2.9, "DD-r²SCAN": 2.98, "HISS": 3.01, "r²SCAN": 2.56}, "longest_move_of_an_atom_Å": {"HSE06": 0.2, "DD-r²SCAN": 0.2, "HISS": 0.19, "r²SCAN": 0.16}, "part_of_each_relaxation_energy_from_ions_beyond_the_cell_eV": 0.3, "states": [{"charge": 2, "net_spin_μB": 1, "structure_in_HSE06": "One S lies 0.80 Å from a 3-fold site of O, with 1 O at 1.58 Å, 1 Zn at 2.40 Å and 1 Ga at 2.43 Å. One Zn lies 0.74 Å from a 4-fold site of Ga, with 3 O at 1.85 to 1.91 Å and 1 S at 2.40 Å. Those two atoms are 2.40 Å apart. Of the host's other atoms, these have drawn apart: O–Ga from 1.94 to 2.94 Å.", "relaxation_is_a_rough_one_from_an_extended_curve_in": "r²SCAN", "relaxation_energy_eV": {"HSE06": 1.03, "DD-r²SCAN": 1.13, "HISS": 1.19, "r²SCAN": 0.81}, "phonon_energy_meV": {"HSE06": 28, "DD-r²SCAN": 29, "HISS": 29, "r²SCAN": 27}, "Huang_Rhys_factor": {"HSE06": 30.0, "DD-r²SCAN": 33.0, "HISS": 34.0, "r²SCAN": 23.0}}, {"charge": 1, "net_spin_μB": 0, "structure_in_HSE06": "One S lies 0.66 Å from a 3-fold site of O, with 1 O at 1.68 Å, 1 Zn at 2.29 Å and 2 Ga at 2.33 to 2.67 Å. One Zn lies 0.55 Å from a 4-fold site of Ga, with 3 O at 1.86 to 1.93 Å and 1 S at 2.29 Å. Those two atoms are 2.29 Å apart. Of the host's other atoms, these have drawn apart: O–Ga from 1.94 to 2.95 Å.", "relaxation_energy_eV": {"HSE06": 1.16, "DD-r²SCAN": 1.24, "HISS": 1.28, "r²SCAN": 1.0}, "phonon_energy_meV": {"HSE06": 30, "DD-r²SCAN": 30, "HISS": 31, "r²SCAN": 30}, "Huang_Rhys_factor": {"HSE06": 33.0, "DD-r²SCAN": 35.0, "HISS": 36.0, "r²SCAN": 27.0}}], "electron_capture": {"reaction": "S_O–Zn_Ga(+2) + e⁻ → S_O–Zn_Ga(+1)", "centre": "attractive", "energy_released_eV": {"HSE06": 3.1, "DD-r²SCAN": 3.74, "HISS": 3.71, "r²SCAN": 2.65}, "Marcus's_barrier_eV": {"HSE06": 0.92, "DD-r²SCAN": 1.37, "HISS": 1.24, "r²SCAN": 0.84}, "emitted_light_eV": {"HSE06": 1.93, "DD-r²SCAN": 2.5, "HISS": 2.42, "r²SCAN": 1.65}, "its_width_at_0_K_eV": {"HSE06": 0.52, "DD-r²SCAN": 0.54, "HISS": 0.54, "r²SCAN": 0.51}, "absorbed_light_that_frees_the_carrier_eV": {"HSE06": 4.12, "DD-r²SCAN": 4.87, "HISS": 4.89}, "doubts_on_the_cross_section": "With the coupling at S_O–Zn_Ga(+2) instead, HSE06 gives 7.4e-24 cm². An attractive centre often captures much faster through its hydrogen-like states.", "direct_multiphonon_cross_section_at_300_K_cm²": {"HSE06": 1.5e-22, "DD-r²SCAN": "under 1e-24", "HISS": "under 1e-24", "r²SCAN": 6.7e-21}, "in_HSE06": {"coupling_eV_per_u½Å": 0.0086, "coupling_taken_at": "S_O–Zn_Ga(+1)", "Sommerfeld_factor_at_300_K": 15.0, "coefficient_at_300_K_cm³_per_s": 3.4e-15, "cross_section_cm²": {"150 K": 6.4e-24, "450 K": 3.1e-21}, "its_activation_energy_near_300_K_eV": 0.17}}, "hole_capture": {"reaction": "S_O–Zn_Ga(+1) + h⁺ → S_O–Zn_Ga(+2)", "centre": "repulsive", "energy_released_eV": {"HSE06": 1.11, "DD-r²SCAN": 1.8, "HISS": 1.68, "r²SCAN": 0.37}, "barrier_rests_on_an_extended_curve_in": "HSE06", "barrier_on_the_curves_eV": {"HSE06": 0.0, "HISS": 0.06, "r²SCAN": 0.07}, "Marcus's_barrier_eV": {"HSE06": 0.0, "DD-r²SCAN": 0.08, "HISS": 0.04, "r²SCAN": 0.08}, "emitted_light_eV": {"HSE06": 0.09, "DD-r²SCAN": 0.67, "HISS": 0.5}, "its_width_at_0_K_eV": {"DD-r²SCAN": 0.49}, "absorbed_light_that_frees_the_carrier_eV": {"HSE06": 2.27, "DD-r²SCAN": 3.05, "HISS": 2.97, "r²SCAN": 1.37}, "doubts_on_the_cross_section": "A point charge overstates the repulsion of so heavy or weakly screened a carrier.", "direct_multiphonon_cross_section_at_300_K_cm²": {"HSE06": 1.7e-19, "DD-r²SCAN": 8.5e-21, "HISS": 3.8e-20, "r²SCAN": 1.2e-20}, "its_range_among_the_hybrids_in_decades": 1.3, "in_HSE06": {"coupling_eV_per_u½Å": 0.018, "coupling_taken_at": "S_O–Zn_Ga(+2)", "Sommerfeld_factor_at_300_K": 1.4e-05, "coefficient_at_300_K_cm³_per_s": 1e-12, "cross_section_cm²": {"150 K": 6.3e-21, "450 K": 7.4e-19}, "its_activation_energy_near_300_K_eV": 0.1}}, "agreement_between_methods": {"the_level_lies": {"in the gap's lower half": "HSE06, DD-r²SCAN, HISS and r²SCAN"}, "the_lower_barrier_on_the_curves_is": {"the hole's": "HSE06, DD-r²SCAN, HISS and r²SCAN"}, "the_electron's_capture_is": {"inverted": "HSE06, DD-r²SCAN, HISS and r²SCAN"}, "the_hole's_capture_is": {"inverted": "HSE06, DD-r²SCAN and HISS", "not inverted": "r²SCAN"}, "range_of_λ_among_the_hybrids_as_percent_of_its_mean": 12}, "atoms_in_HSE06": {"orbital_that_takes_the_carrier": "By Löwdin's projections at x = 0.5 and one k-point, which can make like atoms differ, it has 54% on S1 (mostly p), 15% on O1 (mostly p) and 8% on O3 (mostly p), and 2% on the half of the atoms that is furthest from the defect.", "bonds_and_near_distances_that_change_most_Å_from_+2_to_+1": ["Ga2–S1 2.919 → 2.666", "Ga3–O1 2.348 → 2.195", "O5–Ga4 2.206 → 2.060", "S1–Zn1 2.400 → 2.285", "Ga1–S1 2.434 → 2.327", "O1–S1 1.580 → 1.682"], "columns": "atom | place at x = 0, in Å from the defect's middle | move to x = 1, in Å | moments at x = 0 and 1, in μB | Bader charges likewise", "nearest_atoms": ["S1 | 0.63 0.19 1.00 | -0.04 -0.11 0.12 | 0.55 0.00 | 0.54 -0.01", "Zn1 | -0.63 -0.19 -1.00 | 0.03 0.04 0.19 | 0.02 0.00 | 1.31 1.28", "O1 | 2.02 0.89 0.69 | 0.02 -0.06 -0.02 | 0.18 0.00 | -1.26 -1.24", "O2 | -1.47 -1.78 -0.58 | 0.00 -0.01 -0.04 | 0.00 0.00 | -1.32 -1.32", "O4 | 1.09 -0.20 -1.81 | -0.04 0.00 0.02 | 0.00 0.00 | -1.32 -1.33", "Ga1 | -0.33 1.51 2.81 | 0.04 0.00 -0.08 | 0.01 0.00 | 1.98 1.96", "Ga2 | -0.31 -1.86 2.85 | 0.08 0.04 -0.06 | 0.02 0.00 | 2.00 1.99", "O5 | 1.59 -1.64 3.26 | 0.06 -0.09 0.09 | 0.04 0.00 | -1.33 -1.34", "Ga3 | 2.90 -0.34 -1.11 | -0.06 0.02 0.09 | 0.00 0.00 | 2.04 2.04", "Ga4 | 1.49 -3.23 4.78 | 0.01 0.02 -0.01 | 0.00 0.00 | 2.05 2.05"]}, "curves_in_HSE06": {"columns": "x | Q in u½Å | the cell's energy in eV above its own minimum, of S_O–Zn_Ga(+2) | of S_O–Zn_Ga(+1). Brackets mark a point that the curve leaves out, as one charge's electrons are changing their state there or before it, and a dash one that wasn't obtained.", "points": ["-1.79 | -5.17 | 2.600 | (6.135)", "-1.32 | -3.82 | 1.403 | 4.428", "-0.87 | -2.52 | 0.605 | 2.935", "-0.43 | -1.24 | 0.145 | 1.740", "0.00 | 0.00 | 0.000 | 0.865", "0.25 | 0.72 | 0.048 | 0.491", "0.50 | 1.45 | 0.189 | 0.220", "0.75 | 2.17 | 0.418 | 0.056", "1.00 | 2.90 | 0.729 | 0.000", "1.40 | 4.05 | (1.344) | 0.145", "1.80 | 5.23 | (1.989) | 0.609", "2.21 | 6.40 | – | 1.412", "2.62 | 7.60 | – | 2.616"]}, "host_crystal": {"primitive_cell_Å": ["0.0000 3.0398 0.0000", "-1.3888 0.0000 5.6410", "6.1283 -1.5199 0.0022"], "supercell_matrix": [[-2, -2, -1], [-4, 1, 0], [1, -1, -2]], "nearest_image_Å": 12.6, "means_over_directions_in_r²SCAN": {"optical_permittivity": 3.78, "static_permittivity": 11.0, "mean_longitudinal_optical_phonon_meV": 80}, "masses_of_one_band_and_valley_in_HSE06": {"electron": {"density_of_states": 0.27, "harmonic_mean": 0.27}, "hole": {"density_of_states": 3.7, "harmonic_mean": 3.6}}}, "notes_on_the_results": {"notes_with_values_in_HSE06_unless_they_name_another_method": ["S_O–Zn_Ga(+2) is never the lowest charge (a negative U), by at least 0.65 eV: +3 and +1 are equal at 1.75 eV from the valence band's edge, though their lowest states and its own aren't all on one kind of site."]}, "run_times": ["HSE06 relaxation and search for lower electronic states in our DFT code, 3 runs (170 atoms): 24 to 27 s each on one H100.", "HSE06 in our DFT code: both charges' relaxations, the points of both curves, and the searches for lower electronic states (170 atoms): 202 s on one H100.", "HSE06 relaxation of the perfect supercell, and band edges in the primitive cell, in our DFT code (170 atoms): 19 s on one H200.", "HSE06 electron–phonon couplings with the band edges in our DFT code (170 atoms): 180 s on one H100.", "DD-r²SCAN in our DFT code: both charges' relaxations, the points of both curves, and the searches for lower electronic states (170 atoms): 287 s on one H100.", "DD-r²SCAN relaxation of the perfect supercell, and band edges in the primitive cell, in our DFT code (170 atoms): 17 s on one H200.", "HISS in our DFT code: both charges' relaxations, the points of both curves, and the searches for lower electronic states (170 atoms): 284 s on one H100.", "HISS relaxation of the perfect supercell, and band edges in the primitive cell, in our DFT code (170 atoms): 51 s on one H200.", "r²SCAN in our DFT code: both charges' relaxations, the points of both curves, and the searches for lower electronic states (170 atoms): 813 s on 32 vCPUs (Intel Xeon 6975P-C).", "r²SCAN relaxation of the perfect supercell, and band edges in the primitive cell, in our DFT code (170 atoms): 20 s on 32 vCPUs (AMD EPYC)."]}